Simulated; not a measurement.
{"property": "capture of carriers at a defect's level", "host": "α-Al₂O₃", "formula": "Al2O3", "space_group": "R-3c", "defect": "C on a site of Al next to Zr on a site of Al", "symbol": "C_Al–Zr_Al", "level": "(+1/0)", "method": "Every value is calculated by DFT, and not measured, in our plane-wave PAW DFT code. Each is under its method's name: the screened hybrid HSE06; DD-r²SCAN, which is r²SCAN with a share of 1/ε∞ = 0.322 of unscreened exact exchange; the middle-range hybrid HISS; or plain r²SCAN, whose gap is too narrow. The cell has 190 sites, on r²SCAN's lattice, with one mean-value k-point and smooth cutoffs centred on 510 eV (HSE06 and HISS) and 540 eV (DD-r²SCAN and r²SCAN). Each charge's start came from a search of many sites, shapes and spins in r²SCAN and HSE06, on an earlier build. HSE06 relaxed those starts. To find two states that a downhill path joins, one charge's structure is then given the other charge and relaxed. Each method relaxed both states at those spins, and followed each along the line through the minima, with closed shells kept unpolarised. Lower electronic states were searched for at both minima's structures, and not at the other points. The points take a looser SCF tolerance than the default, which moved a test's energy by under 0.2 meV. Where the carrier leaves its orbital on the defect, the difference of the two curves is extended as a straight line. Levels have Kumagai and Oba's correction (Phys. Rev. B 89, 195205), and count from that method's own band edges. The ions beyond the cell are added, as a second vibration that a point charge displaces, to the relaxation energies, Huang–Rhys factors, light, barriers and cross-sections. Cross-sections follow Alkauskas, Yan and Van de Walle (Phys. Rev. B 90, 075202), on each method's anharmonic curves. All take HSE06's electron–phonon coupling with the bands within 26 meV of the edge, uncorrected for the cell's charge, and a point charge's Sommerfeld factor at HSE06's harmonic mean mass. That analysis is by our own code. There is no spin–orbit coupling, dispersion term, vibrational entropy or narrowing of the gap by vibrations.", "lab_check": {"result": "This kind missed most of the marks that were set before it was compared with measurements. Only its levels passed. The figures are HSE06's, mostly for Si, Ge and GaN, and no gate oxide or silicon nitride was checked.", "levels": "Passed in HSE06 and DD-r²SCAN, and missed in the other two. 55 of 57 were found, and missed by 0.13 eV on average (10% of the gap), and by up to 0.67. DD-r²SCAN's missed by 0.13, HISS's by 0.18 and r²SCAN's by 0.28. Differences within a host missed by 0.14 eV, which is 90% of their mean size, though those over 0.2 eV had the right sign in 93% of pairs. The only three in oxides (Ga₂O₃ and ZnO) were all about 0.4 eV too shallow (34 to 71% of their depth). HSE06's gaps of GaN and AlN are 8% too narrow, and the other hybrids' 5 to 16% too wide. Oxides' gaps may be further off.", "relaxation_energies": "Missed. 20 were too large by 0.17 eV on average (53% of the measured mean), as an offset and not a factor, and the other hybrids' were larger still. In GaN about 0.07 eV of that comes from how the measured ones are defined. Changes within a host were good to 28%, and those over 0.1 eV had the right sign in 96% of pairs. Ten phonon energies were 37% too low, largely as they leave out the ions beyond the cell.", "light": "Missed. All 16 energies were too low, by 0.45 eV on average (17%; DD-r²SCAN's missed by 12% and HISS's by 11%) and by up to 1.3 in ZnO, though changes over 0.2 eV within a host all had the right sign. Ten widths in GaN were within 11% on average, but their order was unreliable.", "cross_sections": "Missed badly. 30 of 44 got a value. The 16 that release under three times their relaxation energy were off by a median factor of 10, and by up to 10⁵. The other 14 were off by a median factor of about 6,000, and by up to 10¹⁰ or more, nearly all too low, as were all 7 at attractive centres.", "barriers": "Missed. The cross-sections' own had a value for only 11, which missed by 0.02 eV on average, or as much as their size. Of the 16 classical barriers on the curves, 8 were under 0.1 eV, and the rest were 0.12 to 2.3 eV. So a high barrier or a small cross-section here doesn't show that the real capture is slow."}, "known_error": "A random sample, of 69 levels of 25 defects, was repeated in HSE06 in a cell about twice as large, at one k-point. In gaps over 2 eV the levels moved by 0.3% of the gap on average, the relaxation energies by 1.5% of their mean and the barriers by 5% of theirs. In narrower gaps those were 1.3%, 7% and 27%, the last mostly in a few cases. Cross-sections typically moved under twofold, but at worst by over 10⁵ (in Ge). By the later, fuller set of those repeats, about one in nine distances between the minima, and one in seven Huang–Rhys factors, moved by 10% or more. Searching 26 crossings in all coordinates changed their barriers by about 20% of their mean, and lowered 5 by over 0.1 eV. In a small cell, VASP's HSE06 repeated 172 sums of the two relaxation energies to 0.3% of their mean in the wider gaps, and to 0.5% in the narrower. In one more it ended in another electronic state, and was 55% higher. A barrier that rests on an extended curve is rough. Searching 61 defects again, with three times the random moves, found a lower state at 7 of their 183 stable charges (4%).", "definitions": "Q is the mass-weighted distance along the straight line from the higher charge's minimum (x = 0) to the lower's (x = 1). A charge's relaxation energy is its energy at the other's structure above its own minimum. Its phonon energy is from the cell's curvature along Q about that minimum, and its Huang–Rhys factor counts the phonons in its relaxation. A barrier on the curves is the least classical energy at which the two states meet, with the carrier at its band's edge. Tunnelling or a crossing off the line can make a real activation energy far lower, and a repulsive centre's field adds to it. Marcus's is (released − λ)²/4λ, for the mean relaxation energy λ, where the two are within twofold. A capture is inverted if it releases more than the final charge's relaxation energy. Light's energies are vertical ones, between the level and that band's edge. They're given where they lie in the gap and both charges keep the carrier on the defect, and don't show that it glows. A width is at half height, for a Gaussian. It takes one vibration along the line for all those in the cell, and so is narrower than they would give wherever soft and stiff ones both take part. A cross-section is for direct capture by many phonons alone, into one final structure, and is the coefficient over √(3kT/m), with the density-of-states mass. It leaves out capture through excited or hydrogen-like states, other vibrations, Auger capture and light, so a real one can be far larger. The carrier is taken to be in its band, though many oxides trap holes by themselves. A host's atom between the sites, with an empty site beside it, has sometimes just swung aside by about 1 Å, with its bonds whole. A small v is a vacancy.", "notes_with_values_in_HSE06_unless_they_name_another_method": ["Some of these results are doubtful; see the notes after them."], "band_gap_eV": {"HSE06": 8.11, "DD-r²SCAN": 10.15, "HISS": 9.45, "r²SCAN": 7.15}, "level_above_valence_band_eV": {"HSE06": 3.4, "DD-r²SCAN": 4.55, "HISS": 4.09, "r²SCAN": 2.6}, "distance_between_the_minima_u½Å": {"HSE06": 1.33, "DD-r²SCAN": 1.35, "HISS": 1.36, "r²SCAN": 1.32}, "longest_move_of_an_atom_Å": {"HSE06": 0.21, "DD-r²SCAN": 0.22, "HISS": 0.22, "r²SCAN": 0.21}, "part_of_each_relaxation_energy_from_ions_beyond_the_cell_eV": 0.39, "states": [{"charge": 1, "net_spin_μB": 1, "structure_in_HSE06": "One C lies between the sites, with 3 O at 1.37 Å and 1 Zr at 2.51 Å. One Zr lies on a 6-fold site of Al, with 6 O at 2.00 to 2.14 Å and 1 C at 2.51 Å. A 6-fold site of Al is empty, 1.18 Å from the C and 3.70 Å from the Zr. Those two atoms are 2.51 Å apart.", "relaxation_energy_eV": {"HSE06": 1.85, "DD-r²SCAN": 1.99, "HISS": 1.99, "r²SCAN": 1.76}, "phonon_energy_meV": {"HSE06": 80, "DD-r²SCAN": 82, "HISS": 81, "r²SCAN": 80}, "Huang_Rhys_factor": {"HSE06": 22.0, "DD-r²SCAN": 23.0, "HISS": 23.0, "r²SCAN": 21.0}}, {"charge": 0, "net_spin_μB": 0, "structure_in_HSE06": "One C lies between the sites, with 3 O at 1.46 Å and 1 Zr at 2.25 Å. One Zr lies on a 6-fold site of Al, with 6 O at 2.01 to 2.18 Å and 1 C at 2.25 Å. A 6-fold site of Al is empty, 1.40 Å from the C and 3.65 Å from the Zr. Those two atoms are 2.25 Å apart.", "relaxation_energy_eV": {"HSE06": 1.93, "DD-r²SCAN": 2.04, "HISS": 2.05, "r²SCAN": 1.9}, "phonon_energy_meV": {"HSE06": 91, "DD-r²SCAN": 93, "HISS": 93, "r²SCAN": 90}, "Huang_Rhys_factor": {"HSE06": 21.0, "DD-r²SCAN": 21.0, "HISS": 22.0, "r²SCAN": 20.0}}], "electron_capture": {"reaction": "C_Al–Zr_Al(+1) + e⁻ → C_Al–Zr_Al(0)", "centre": "attractive", "energy_released_eV": {"HSE06": 4.71, "DD-r²SCAN": 5.6, "HISS": 5.36, "r²SCAN": 4.55}, "Marcus's_barrier_eV": {"HSE06": 1.05, "DD-r²SCAN": 1.59, "HISS": 1.38, "r²SCAN": 1.01}, "emitted_light_eV": {"HSE06": 2.78, "DD-r²SCAN": 3.55, "HISS": 3.31, "r²SCAN": 2.66}, "its_width_at_0_K_eV": {"HSE06": 0.94, "DD-r²SCAN": 0.97, "HISS": 0.97, "r²SCAN": 0.94}, "absorbed_light_that_frees_the_carrier_eV": {"HSE06": 6.56, "DD-r²SCAN": 7.59, "HISS": 7.35, "r²SCAN": 6.32}, "doubts_on_the_cross_section": "An attractive centre often captures much faster through its hydrogen-like states.", "direct_multiphonon_cross_section_at_300_K_cm²": {"HSE06": 5.9e-23, "DD-r²SCAN": "under 1e-24", "HISS": "under 1e-24", "r²SCAN": 2e-22}, "in_HSE06": {"coupling_eV_per_u½Å": 0.01, "coupling_taken_at": "C_Al–Zr_Al(0)", "Sommerfeld_factor_at_300_K": 10.0, "coefficient_at_300_K_cm³_per_s": 1.1e-15, "cross_section_cm²": {"150 K": 5.8e-23, "450 K": 1.7e-22}, "its_activation_energy_near_300_K_eV": 0.04}}, "hole_capture": {"reaction": "C_Al–Zr_Al(0) + h⁺ → C_Al–Zr_Al(+1)", "centre": "neutral", "energy_released_eV": {"HSE06": 3.4, "DD-r²SCAN": 4.55, "HISS": 4.09, "r²SCAN": 2.6}, "barrier_rests_on_an_extended_curve_in": "HSE06 and DD-r²SCAN", "Marcus's_barrier_eV": {"HSE06": 0.3, "DD-r²SCAN": 0.8, "HISS": 0.53, "r²SCAN": 0.08}, "emitted_light_eV": {"HSE06": 1.55, "DD-r²SCAN": 2.56, "HISS": 2.1, "r²SCAN": 0.83}, "its_width_at_0_K_eV": {"HSE06": 0.93, "DD-r²SCAN": 0.98, "HISS": 0.98}, "absorbed_light_that_frees_the_carrier_eV": {"HSE06": 5.33, "DD-r²SCAN": 6.6, "HISS": 6.14, "r²SCAN": 4.49}, "direct_multiphonon_cross_section_at_300_K_cm²": {"HSE06": 1e-17, "DD-r²SCAN": 5.2e-21, "HISS": 3.5e-19, "r²SCAN": 4.8e-16}, "its_range_among_the_hybrids_in_decades": 3.3, "in_HSE06": {"coupling_eV_per_u½Å": 0.033, "coupling_taken_at": "C_Al–Zr_Al(+1)", "Sommerfeld_factor_at_300_K": 1.0, "coefficient_at_300_K_cm³_per_s": 8e-11, "cross_section_cm²": {"150 K": 1.2e-17, "450 K": 1.3e-17}, "its_activation_energy_near_300_K_eV": 0.01}}, "agreement_between_methods": {"the_level_lies": {"in the gap's lower half": "HSE06, DD-r²SCAN, HISS and r²SCAN"}, "the_lower_barrier_on_the_curves_is": {"the hole's": "HSE06, DD-r²SCAN, HISS and r²SCAN"}, "the_electron's_capture_is": {"inverted": "HSE06, DD-r²SCAN, HISS and r²SCAN"}, "the_hole's_capture_is": {"inverted": "HSE06, DD-r²SCAN, HISS and r²SCAN"}, "range_of_λ_among_the_hybrids_as_percent_of_its_mean": 7}, "atoms_in_HSE06": {"orbital_that_takes_the_carrier": "By Löwdin's projections at x = 0.5 and one k-point, which can make like atoms differ, it has 39% on C1 (mostly p), 21% on Zr1 (mostly d), 9% on O1 (mostly p), 9% on O3 (mostly p) and 9% on O2 (mostly p), and 0% on the half of the atoms that is furthest from the defect.", "bonds_and_near_distances_that_change_most_Å_from_+1_to_0": ["C1–Zr1 2.514 → 2.249", "Al2–O2 2.292 → 2.190", "O1–Al3 2.292 → 2.190", "Al1–O3 2.292 → 2.191", "O1–C1 1.366 → 1.459", "O2–C1 1.367 → 1.459"], "columns": "atom | place at x = 0, in Å from the defect's middle | move to x = 1, in Å | moments at x = 0 and 1, in μB | Bader charges likewise", "nearest_atoms": ["C1 | 0.00 0.00 -0.44 | 0.00 0.00 0.21 | 0.37 0.00 | 1.66 1.03", "Zr1 | 0.00 0.00 2.07 | 0.00 0.00 -0.05 | 0.16 0.00 | 2.63 2.57", "O1 | 0.70 -1.16 -0.66 | 0.05 -0.02 0.00 | 0.11 0.00 | -1.40 -1.42", "O2 | 0.65 1.18 -0.66 | -0.01 0.06 0.00 | 0.11 0.00 | -1.40 -1.42", "O3 | -1.35 -0.03 -0.66 | -0.04 -0.03 0.00 | 0.11 0.00 | -1.40 -1.42", "O7 | -0.77 1.34 -3.06 | -0.01 -0.01 -0.02 | 0.00 0.00 | -1.70 -1.71", "O8 | -0.77 -1.34 -3.06 | 0.01 0.00 -0.02 | 0.00 0.00 | -1.70 -1.71", "O9 | 1.55 0.00 -3.06 | 0.00 0.01 -0.02 | 0.00 0.00 | -1.70 -1.70", "O10 | -1.51 0.04 3.59 | -0.01 0.00 0.00 | 0.00 0.00 | -1.64 -1.65", "O11 | 0.72 -1.33 3.59 | 0.01 -0.01 0.00 | 0.00 0.00 | -1.64 -1.65", "O12 | 0.79 1.28 3.59 | 0.00 0.01 0.00 | 0.00 0.00 | -1.64 -1.65", "Al1 | -2.30 -1.42 -2.22 | 0.04 0.04 0.04 | 0.01 0.00 | 2.59 2.59", "Al2 | -0.08 2.70 -2.22 | 0.01 -0.05 0.04 | 0.01 0.00 | 2.59 2.59", "Al3 | 2.38 -1.28 -2.22 | -0.05 0.02 0.04 | 0.01 0.00 | 2.59 2.59"]}, "curves_in_HSE06": {"columns": "x | Q in u½Å | the cell's energy in eV above its own minimum, of C_Al–Zr_Al(+1) | of C_Al–Zr_Al(0). Brackets mark a point that the curve leaves out, as one charge's electrons are changing their state there or before it, and a dash one that wasn't obtained.", "points": ["-1.10 | -1.47 | 1.351 | 5.428", "-0.69 | -0.91 | 0.572 | 3.831", "-0.31 | -0.42 | 0.129 | 2.511", "0.00 | 0.00 | 0.000 | 1.534", "0.25 | 0.33 | 0.087 | 0.896", "0.50 | 0.67 | 0.356 | 0.412", "0.75 | 1.00 | 0.813 | 0.106", "1.00 | 1.33 | 1.455 | 0.000", "1.29 | 1.71 | 2.411 | 0.150", "1.57 | 2.09 | (3.507) | 0.610", "1.86 | 2.48 | (4.614) | 1.410", "2.16 | 2.87 | – | 2.611"]}, "host_crystal": {"primitive_cell_Å": ["-4.7596 0.0000 0.0000", "2.3798 -4.1219 0.0000", "-2.3798 1.3740 4.3321"], "supercell_matrix": [[-2, -3, -1], [0, 2, -1], [3, 0, -1]], "nearest_image_Å": 12.7, "means_over_directions_in_r²SCAN": {"optical_permittivity": 3.1, "static_permittivity": 10.1, "mean_longitudinal_optical_phonon_meV": 108}, "masses_of_one_band_and_valley_in_HSE06": {"electron": {"density_of_states": 0.38, "harmonic_mean": 0.38}, "hole": {"density_of_states": 2.1, "harmonic_mean": 0.9}}}, "notes_on_the_results": {"notes_with_values_in_HSE06_unless_they_name_another_method": ["This C_Al–Zr_Al(+1) lies 0.67 eV above the lowest that was found at that charge, and so is metastable. The level between the two charges' lowest states is at 4.07 eV from the valence band's edge.", "In C_Al–Zr_Al(+1), C has left its site.", "C_Al–Zr_Al(+1) is never the lowest charge (a negative U), by at least 0.14 eV: +2 and 0 are equal at 4.21 eV from the valence band's edge.", "In C_Al–Zr_Al(0), C has left its site."]}, "run_times": ["HSE06 relaxation and search for lower electronic states in our DFT code, 4 runs (190 atoms): 19 to 29 s each on one H100.", "HSE06 in our DFT code: both charges' relaxations, the points of both curves, and the searches for lower electronic states (190 atoms): 162 s on one H100.", "HSE06 relaxation of the perfect supercell, and band edges in the primitive cell, in our DFT code (190 atoms): 22 s on one H200.", "HSE06 electron–phonon couplings with the band edges in our DFT code (190 atoms): 108 s on one H100.", "DD-r²SCAN in our DFT code: both charges' relaxations, the points of both curves, and the searches for lower electronic states (190 atoms): 201 s on one H100.", "DD-r²SCAN relaxation of the perfect supercell, and band edges in the primitive cell, in our DFT code (190 atoms): 14 s on one H200.", "HISS in our DFT code: both charges' relaxations, the points of both curves, and the searches for lower electronic states (190 atoms): 216 s on one H100.", "HISS relaxation of the perfect supercell, and band edges in the primitive cell, in our DFT code (190 atoms): 28 s on one H200.", "r²SCAN in our DFT code: both charges' relaxations, the points of both curves, and the searches for lower electronic states (190 atoms): 647 s on 32 vCPUs (Intel Xeon 6975P-C).", "r²SCAN relaxation of the perfect supercell, and band edges in the primitive cell, in our DFT code (190 atoms): 12 s on 32 vCPUs (AMD EPYC)."]}